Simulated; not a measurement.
{"formula": "CuInO2", "space_group": "R-3m", "property": "relaxed structure and ground state", "method": {"name": "r²SCAN+D3", "program": "dft", "in_general": "The crystal is relaxed with density functional theory in a plane-wave PAW code, using r²SCAN+D3, with spin. That is r²SCAN, a meta-GGA functional, with the D3(BJ) correction for dispersion forces. DFT starts from a learned potential's guess (PET-MAD or PET-OMat) where that lies near the starting structure, and from the starting structure too where the guess goes far. A few collinear magnetic orders are tried wherever a moment survives, and the relaxation keeps the starting symmetry unless such an order lowers it. All this is at 0 K, for perfectly ordered crystals, without zero-point energy, spin–orbit coupling or a Hubbard U. D3 adds an attraction between pairs of atoms, whose strength goes by their elements and their numbers of neighbours. It is used with Becke–Johnson damping and without its three-body term. D4 has one, but its pair terms differ too, since they depend on charges and have other fitted numbers. In the binding between layers, chains or molecules, that difference outweighed the triples in about half of 38 crystals that we compared. For some elements the pairs' strength can change abruptly with the number of neighbours, which put steps of up to 75 meV per atom in the energies of their measured crystals as we scaled the cells. Such steps turned up with Cr, Mn, Fe, Co, Ni, Ge, Mo, Tc, Ru, Pd, In, Sn, W, Re, Tl and Pb, though seldom with some of them.", "caveats": ["r²SCAN binds monovalent Cu in oxides too weakly against divalent Cu and the metal, by about 0.1 eV for each Cu atom in our test against measurement. So it makes Cu₂O unstable against CuO and Cu, though the real one is stable."]}, "notes": ["r²SCAN binds monovalent Cu in oxides too weakly against divalent Cu and the metal, by about 0.1 eV for each Cu atom in our test against measurement. So it makes Cu₂O unstable against CuO and Cu, though the real one is stable.", "The dispersion term of r²SCAN+D3 can change abruptly with an atom's number of neighbours. As we scaled measured crystals' cells, this put steps of up to 5 meV per atom in the energies of some with In. We didn't check this crystal or its elements' references for such a step. One could make its cell and energy wrong."], "structure": {"cell": {"a": 3.292, "c": 17.301}, "sites": [["Cu", "3a", 0, 0, 0], ["In", "3b", 0, 0, 0.5], ["O", "6c", 0, 0, 0.1055]], "relaxed_in": "r²SCAN+D3", "starting_structure": "a measured one from the Crystallography Open Database", "before_relaxation": {"space_group": "R-3m", "cell": {"a": 3.292, "c": 17.388}, "sites": [["Cu", "3a", 0, 0, 0], ["In", "3b", 0, 0, 0.5], ["O", "6c", 0, 0, 0.1061]]}}, "values": {"volume_Å3_per_atom": 13.53, "density_g_per_cm3": 6.45, "formation_energy_eV_per_atom": -1.328, "band_gap_eV": 0.71, "least_direct_gap_eV": 1.22, "magnetic_order": "none"}, "measured": ["Measured at an unlisted temperature: a = 3.292 Å and c = 17.388 Å (Shimode et al., Journal of Solid State Chemistry 151, 16, 2000; COD 1521924). The relaxed volume is 0.5% smaller. In the measured cell, the relaxed fractional coordinates put every atom within 0.01 Å of its measured place."], "notes_on_the_results": {"notes": ["Relaxed CuInO₂: space group R-3m, 4 atoms in the primitive cell, 13.53 Å³ per atom, 6.45 g/cm³", "Neighbours: Cu has 2 O at 1.82 Å (180° apart). In has 6 O at 2.18 Å [InO₆ octahedron, angles 82 to 98°]. O has 1 Cu at 1.82 Å and 3 In at 2.18 Å. The shortest Cu–Cu distance is 3.29 Å, In–In 3.29 Å and Cu–In 3.45 Å.", "Formation energy: −1.328 eV per atom, from fcc Cu (space group Fm-3m), fcc In (space group Fm-3m, not its usual form) and O₂ molecules.", "Magnetism: no moments. No lower state came from starting with parallel or opposed spins.", "Band gap (r²SCAN+D3): 0.71 eV, indirect, from a point near k = (0.27, 0.37, 0.87) to Γ. The least direct gap is 1.22 eV, at Γ. Here k is in the reciprocal axes of the conventional cell."]}, "run_times": {"this_calculation": ["r²SCAN+D3 single point, 4 runs: from 2 s (4 atoms, 256 k-points, light settings) to 10 s (8 atoms, 128 k-points, spin-polarised, light settings) on 4 vCPUs, summing to 27 s.", "r²SCAN+D3 relaxation (4 atoms, 432 k-points, 5 steps): 15 s on 4 vCPUs (Intel Xeon).", "r²SCAN+D3 single point with band energies, 2 runs (4 atoms, 500 k-points): 4 s (bands at 27 k-points) and 7 s (bands at 214 k-points) on 4 vCPUs (Intel Xeon).", "s-dftd3, D3 dispersion energies at several volumes (4 atoms): 1 s on 4 vCPUs (AMD EPYC).", "Together these used 3.6 vCPU-minutes."]}}